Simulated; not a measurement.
{"formula": "Cs4P2Se9", "space_group": "C2/c", "property": "band gap", "method": {"name": "HSE06, without phonons or spin–orbit coupling, but for the values that name the coupling", "program": "dft", "known_error": "In our tests on 150 semiconductors to which it gave 1 to 4 eV, HSE06 missed the measured gap by 0.3 eV on average, and was up to about 1 eV too narrow in ionic ones."}, "notes": ["Coordinates of k are in the reciprocal axes of the conventional cell."], "values": {"band_gap_eV": 2.44, "gap_type": "direct", "valence_top_at": "zone-boundary point k = (0.5, 0.5, −0.5)", "conduction_bottom_at": "zone-boundary point k = (0.5, 0.5, −0.5)", "least_direct_gap_eV": 2.44, "band_gap_with_spin_orbit_eV": 2.43}, "structure": {"cell": {"a": 10.09, "b": 10.568, "c": 19.512, "beta": 93.48}, "sites": [["Cs", "8f", 0.034, 0.2511, 0.4756], ["Cs", "8f", 0.1599, 0.096, 0.8281], ["P", "8f", 0.2399, 0.0073, 0.6224], ["Se", "4e", 0, 0.4043, 0.25], ["Se", "8f", 0.0323, 0.4738, 0.8503], ["Se", "8f", 0.1281, 0.1242, 0.1811], ["Se", "8f", 0.1931, 0.2018, 0.646], ["Se", "8f", 0.2495, 0.4636, 0.9869]], "relaxed_in": "r²SCAN+rVV10", "starting_structure": "a calculated one from the Materials Project"}, "ground_state": {"method": "r²SCAN+rVV10", "program": "dft", "energy_above_hull_meV_per_atom": 0, "band_gap_eV": 1.82, "magnetic_order": "none"}, "notes_on_the_results": {"notes": ["The valence bands are as high at a point near k = (0, 0.16, 0), to within 0.01 eV.", "The gap with spin–orbit coupling is HSE06's, less the 0.01 eV that the coupling takes from the gap in r²SCAN on this structure."]}, "run_times": {"this_property": ["HSE06 single point with band energies (30 atoms, 9 k-points, bands at 6 k-points): 85 s on 32 vCPUs (AMD EPYC).", "r²SCAN single point (30 atoms, 15 k-points): 45 s on 4 vCPUs (Intel Xeon).", "r²SCAN single point (30 atoms, 48 k-points): 20 s on 16 vCPUs (AMD EPYC).", "r²SCAN single point with band energies (30 atoms, 15 k-points, bands at 42 k-points): 27 s on 16 vCPUs (AMD EPYC).", "r²SCAN single point with band energies (30 atoms, 15 k-points, bands at 18 k-points): 51 s on 4 vCPUs (Intel Xeon 6975P-C).", "r²SCAN+SOC single point with band energies (30 atoms, 15 k-points, with a search for the band edges over many further k-points): 59 s on 16 vCPUs (AMD EPYC).", "Together these used 80 vCPU-minutes.", "Of these, the runs added for a study of the band edges with spin–orbit coupling (methods run: r²SCAN, r²SCAN+SOC) used 35 vCPU-minutes.", "A calculation may also rest on runs that weren't added for it."]}}